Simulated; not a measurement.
{"material": "amorphous SiO₂/largely crystalline HfO₂ with an oxide layer of 75% Nd and 25% Sr", "family": "dipole layers between amorphous silica and largely crystalline hafnia", "design": {"dopant": "Nd", "codopant": "Sr", "share": 25}, "added_cations_1e14_per_cm2": {"Nd": 5.44, "Sr": 1.81}, "method": "Learned potentials made this structure. NEP89 quenched the two films, and PET-MAD relaxed them, and then, with every mass set to 25 u, melted the middle of the stack at 5000 K, held it at 3200 K for 4.5 ps, cooled it to 1400 K in 9 ps and then to 100 K, and relaxed it. r²SCAN in our DFT code at 500 eV (PAW, Γ point, dipole correction) then relaxed it for up to 12 steps, towards 0.12 eV/Å. Atoms tagged 0 stayed where the potentials put them, and those tagged 2 moved as one body. The undoped stacks' and crystalline oxides' values were calculated beforehand in our DFT code, with the same PAW files. A threshold shift is the vacuum step of a blank, which is the same stack with a layer of HfO₂, less this stack's. The learned potential is poor for open 4f shells, so it melted La in place of Nd, and only the DFT relaxation tells the two apart. There Nd is trivalent, with its 4f electrons held in the core, so their levels are left out of the gap.", "check_against_measurements": "This method missed its check: for six elements, differences between mean shifts were 0.32 V off, where 0.25 was allowed and predicting no change gives 0.44. That supports a large change's direction, and not its size. The other quantities are unchecked. No measured shift was compared for Nd. Measured with Sr alone, in other stacks: the most negative of five caps of unknown dose (Kirsch et al., Applied Physics Letters, 2008), whose shifts were 0.25 to 0.6 V in size (Sivasubramani et al., VLSI Symposium 2007).", "limits": "There is no silicon channel, gate metal or fixed charge, and the layer was put at the interface by hand. The potentials have no explicit long-range electrostatics. PET-MAD's energies favour large dipoles more than r²SCAN's do, so it probably exaggerates differences between layers. The slab's free faces can set its gap. The melt's height is fixed by an assumed volume for each oxide, which the added thickness mostly repeats.", "note": "This is one small glass. Its step scatters from glass to glass by 0.6 to 1.2 V, depending on the layer, so only the mean of many is a prediction. A state's shares are as our DFT code divides it among the atoms, and another division would give other shares.", "caution": "Some of these results are doubtful; see the notes after them.", "zero_of_the_shifts": "The blank only adds HfO₂ to HfO₂, which should shift nothing, yet its vacuum step lies 0.26 ± 0.05 V from that of the stack with no layer, for an unknown cause. So the zero of these shifts is unsure by about that much, and those from the blank were mostly more negative than the measured ones.", "threshold_shift_of_all_cells_V": {"mean": -0.916, "standard_error": 0.079, "cells": 127, "mean_from_the_stack_with_no_layer": -0.652}, "r2SCAN": {"vacuum_step_hafnia_less_silica_eV": -1.113, "slab_gap_eV": 4.167, "highest_filled_state_shares": {"O": 0.95, "Si": 0.0, "Hf": 0.05, "Sr": 0.0, "Nd": 0.0}, "lowest_empty_state_shares": {"O": 0.61, "Si": 0.18, "Hf": 0.03, "Sr": 0.02, "Nd": 0.17}, "threshold_shift_V": -0.711, "largest_force_left_eV_per_angstrom": 0.097, "dopants": {"Nd": {"effective_coordination_number": 5.32, "oxygen_bond_angstrom": 2.392, "share_of_its_oxygens_on_Si": 0.5, "share_of_its_oxygens_on_Hf": 0.45}, "Sr": {"effective_coordination_number": 4.89, "oxygen_bond_angstrom": 2.465, "share_of_its_oxygens_on_Si": 0.55, "share_of_its_oxygens_on_Hf": 0.64}}, "Si_O_Si_bridges": 41, "oxygens_on_one_Si": 14, "O_O_bonds": 0}, "structure_from_the_learned_potentials": {"cell_angstrom": [10.5, 10.5, 29.0], "elements": "O Si O O O O O O Si Si O O O Si O O O Si O O Si O O O Si Si O Si Si Si Si O O O O O O Si Si O Si O Si O O O O O Si Si O O O Si O O O Si O O Si O Si O O Si Si O O O O O Hf O O O Hf O O O O O O O O O Hf O Hf O O O O O O O Hf O O O O O Hf O Hf O O O Hf O Hf Hf Hf O O O Hf O Hf Hf O O O Hf Hf O Hf O Hf O O Hf O O O Hf O Hf Hf Hf O Hf O O Sr O Nd O O O Nd Nd O O Nd O O O Nd O Nd O Sr", "tags": "1100001100011111010100011011000110001000100101011100010010010101011010002121112222112222121221221112211112122222121211112112212221221111121221111111111111111111111", "positions_angstrom": [[9.174, 5.307, 9.607], [1.373, 1.454, 9.446], [7.84, 9.416, 5.529], [8.157, 5.403, 7.318], [1.144, 0.239, 5.776], [3.814, 4.537, 5.516], [6.777, 8.985, 10.307], [7.066, 0.856, 9.418], [5.002, 1.686, 6.051], [2.759, 5.348, 6.479], [5.724, 2.92, 5.305], [7.216, 4.419, 13.316], [5.254, 2.304, 10.306], [4.037, 1.165, 10.492], [5.947, 8.134, 12.668], [2.162, 8.2, 11.424], [7.448, 3.324, 8.826], [9.356, 6.7, 10.479], [1.737, 1.59, 7.898], [4.598, 10.412, 9.622], [8.158, 5.497, 5.69], [0.932, 2.723, 5.578], [3.029, 6.828, 5.897], [0.126, 6.332, 11.446], [2.33, 7.586, 14.741], [9.995, 9.21, 8.581], [9.758, 8.219, 9.905], [8.468, 3.377, 13.67], [6.322, 9.556, 6.095], [4.019, 7.942, 6.513], [8.679, 4.283, 8.368], [5.308, 5.634, 9.822], [1.52, 8.868, 15.228], [1.177, 5.092, 6.378], [6.14, 9.698, 7.713], [0.122, 8.522, 5.533], [8.962, 2.455, 12.432], [4.744, 5.787, 8.375], [5.435, 4.437, 5.76], [9.903, 0.354, 8.631], [1.619, 6.762, 12.008], [5.652, 0.36, 5.434], [0.051, 3.935, 6.155], [2.515, 5.457, 11.808], [9.838, 3.474, 7.55], [3.4, 0.254, 11.783], [8.956, 8.503, 7.569], [1.444, 10.407, 10.074], [1.988, 9.828, 11.484], [6.254, 2.237, 8.962], [4.578, 7.365, 7.949], [5.369, 8.294, 5.681], [9.338, 4.465, 5.202], [7.284, 8.421, 11.765], [8.583, 6.984, 5.29], [2.973, 9.179, 6.422], [0.306, 2.313, 10.327], [1.333, 9.26, 6.379], [5.412, 1.902, 7.596], [6.007, 7.828, 15.253], [9.041, 8.372, 5.947], [8.291, 9.471, 12.45], [1.845, 1.586, 6.278], [8.013, 6.991, 11.381], [5.596, 4.886, 7.322], [5.209, 8.613, 14.118], [6.122, 9.994, 9.256], [3.397, 1.702, 5.868], [0.929, 10.24, 12.62], [3.217, 5.222, 8.061], [0.969, 8.95, 7.936], [6.674, 5.241, 5.061], [6.482, 7.772, 23.513], [6.136, 7.245, 18.258], [10.439, 6.033, 23.886], [4.354, 2.516, 20.194], [7.367, 7.527, 16.674], [3.511, 8.156, 18.235], [2.38, 9.53, 23.933], [5.185, 9.521, 23.882], [2.699, 4.274, 22.109], [10.48, 4.285, 21.923], [9.245, 9.56, 20.31], [1.115, 9.315, 19.406], [2.381, 6.024, 23.927], [7.955, 0.775, 22.122], [6.481, 0.772, 23.509], [7.627, 9.526, 23.939], [0.138, 0.658, 19.899], [10.486, 0.776, 21.926], [1.576, 4.176, 16.496], [10.431, 2.537, 23.877], [2.705, 0.774, 22.118], [9.54, 4.02, 17.803], [5.236, 7.766, 21.924], [7.958, 7.779, 22.128], [5.455, 0.753, 19.79], [9.363, 2.416, 20.289], [7.653, 9.626, 16.627], [5.228, 4.271, 21.916], [2.375, 2.528, 23.928], [4.998, 10.177, 14.388], [8.071, 9.962, 18.572], [9.136, 7.525, 15.522], [4.922, 4.313, 19.599], [10.488, 7.79, 21.933], [0.201, 0.988, 14.972], [7.952, 4.28, 22.116], [3.819, 6.023, 22.4], [7.622, 2.526, 23.928], [9.07, 6.029, 22.412], [1.231, 4.278, 23.506], [6.392, 4.331, 15.198], [5.234, 0.768, 21.921], [6.506, 9.434, 19.858], [5.184, 6.017, 23.878], [5.066, 7.997, 19.701], [4.58, 0.4, 18.072], [2.799, 6.348, 17.962], [10.247, 7.726, 19.664], [5.18, 2.524, 23.875], [2.618, 6.486, 15.92], [7.516, 5.497, 16.291], [1.237, 7.779, 23.516], [1.232, 0.778, 23.511], [4.033, 6.126, 20.107], [3.821, 9.525, 22.405], [7.627, 6.022, 23.937], [9.065, 2.53, 22.403], [2.498, 3.028, 14.034], [10.437, 9.537, 23.897], [3.816, 2.525, 22.398], [6.804, 4.226, 19.267], [9.692, 0.585, 18.141], [3.94, 9.696, 20.27], [3.331, 4.133, 15.507], [1.75, 1.375, 19.078], [6.477, 4.273, 23.504], [2.741, 10.204, 18.383], [9.074, 9.529, 22.417], [2.706, 7.777, 22.121], [8.746, 4.174, 19.545], [8.87, 7.962, 18.265], [9.224, 6.005, 20.278], [6.102, 0.954, 16.222], [4.709, 5.196, 14.494], [10.117, 5.562, 16.151], [9.842, 4.192, 14.088], [2.347, 0.58, 16.647], [3.685, 7.989, 13.932], [9.165, 0.723, 10.927], [2.555, 0.499, 14.44], [7.026, 1.197, 18.677], [4.959, 3.031, 15.884], [0.474, 2.133, 16.9], [2.777, 2.078, 10.11], [1.349, 6.85, 13.637], [0.936, 6.531, 18.493], [9.688, 9.534, 14.619], [3.954, 4.698, 17.836], [0.943, 3.643, 12.369], [7.743, 2.685, 14.987], [5.159, 5.58, 12.068]]}, "structure_after_r2SCAN": {"cell_angstrom": [10.5, 10.5, 29.0], "elements": "O Si O O O O O O Si Si O O O Si O O O Si O O Si O O O Si Si O Si Si Si Si O O O O O O Si Si O Si O Si O O O O O Si Si O O O Si O O O Si O O Si O Si O O Si Si O O O O O Hf O O O Hf O O O O O O O O O Hf O Hf O O O O O O O Hf O O O O O Hf O Hf O O O Hf O Hf Hf Hf O O O Hf O Hf Hf O O O Hf Hf O Hf O Hf O O Hf O O O Hf O Hf Hf Hf O Hf O O Sr O Nd O O O Nd Nd O O Nd O O O Nd O Nd O Sr", "tags": "1100001100011111010100011011000110001000100101011100010010010101011010002121112222112222121221221112211112122222121211112112212221221111121221111111111111111111111", "positions_angstrom": [[9.18, 5.301, 9.598], [1.575, 1.457, 9.464], [7.84, 9.416, 5.529], [8.157, 5.403, 7.318], [1.144, 0.239, 5.776], [3.814, 4.537, 5.516], [7.085, 8.987, 10.198], [7.181, 0.871, 9.337], [5.002, 1.686, 6.051], [2.759, 5.348, 6.479], [5.724, 2.92, 5.305], [7.421, 4.629, 13.207], [5.407, 2.249, 10.361], [4.194, 1.113, 10.509], [6.124, 8.306, 12.524], [2.305, 8.148, 11.258], [7.448, 3.324, 8.826], [9.466, 6.678, 10.464], [1.737, 1.59, 7.898], [4.794, 10.329, 9.727], [8.158, 5.497, 5.69], [0.932, 2.723, 5.578], [3.029, 6.828, 5.897], [0.272, 6.268, 11.353], [2.487, 7.815, 14.562], [9.995, 9.21, 8.581], [9.857, 8.179, 9.874], [8.661, 3.574, 13.517], [6.322, 9.556, 6.095], [4.019, 7.942, 6.513], [8.679, 4.283, 8.368], [5.321, 5.615, 9.808], [1.74, 9.142, 15.034], [1.177, 5.092, 6.378], [6.14, 9.698, 7.713], [0.122, 8.522, 5.533], [9.1, 2.655, 12.266], [4.744, 5.787, 8.375], [5.435, 4.437, 5.76], [9.903, 0.354, 8.631], [1.728, 6.763, 11.938], [5.652, 0.36, 5.434], [0.051, 3.935, 6.155], [2.632, 5.449, 11.88], [9.838, 3.474, 7.55], [3.462, 0.237, 11.746], [8.956, 8.503, 7.569], [1.66, 10.382, 9.938], [2.093, 9.764, 11.356], [6.289, 2.22, 8.949], [4.578, 7.365, 7.949], [5.369, 8.294, 5.681], [9.338, 4.465, 5.202], [7.519, 8.504, 11.703], [8.583, 6.984, 5.29], [2.973, 9.179, 6.422], [0.535, 2.269, 10.399], [1.333, 9.26, 6.379], [5.412, 1.902, 7.596], [6.177, 8.111, 15.099], [9.041, 8.372, 5.947], [8.504, 9.613, 12.345], [1.845, 1.586, 6.278], [8.189, 7.031, 11.437], [5.596, 4.886, 7.322], [5.344, 8.803, 13.933], [6.293, 9.979, 9.242], [3.397, 1.702, 5.868], [1.007, 10.163, 12.456], [3.217, 5.222, 8.061], [0.969, 8.95, 7.936], [6.674, 5.241, 5.061], [6.738, 8.137, 23.155], [6.425, 7.522, 17.992], [10.694, 6.399, 23.529], [4.612, 2.869, 19.842], [7.673, 7.805, 16.389], [3.775, 8.502, 17.912], [2.636, 9.895, 23.576], [5.441, 9.886, 23.525], [2.954, 4.639, 21.752], [10.735, 4.65, 21.565], [9.485, 9.932, 19.957], [1.349, 9.664, 19.057], [2.636, 6.389, 23.57], [8.21, 1.14, 21.764], [6.736, 1.138, 23.152], [7.882, 9.891, 23.582], [0.381, 1.036, 19.544], [10.741, 1.142, 21.568], [1.781, 4.382, 16.137], [10.686, 2.902, 23.519], [2.96, 1.14, 21.761], [9.834, 4.3, 17.484], [5.491, 8.132, 21.567], [8.213, 8.145, 21.771], [5.708, 1.11, 19.419], [9.599, 2.764, 19.946], [7.988, 9.925, 16.244], [5.484, 4.636, 21.559], [2.63, 2.894, 23.571], [5.088, 10.37, 14.124], [8.332, 10.317, 18.21], [9.405, 7.772, 15.23], [5.193, 4.654, 19.281], [10.743, 8.156, 21.576], [0.453, 1.362, 14.511], [8.207, 4.646, 21.759], [4.074, 6.389, 22.042], [7.877, 2.891, 23.57], [9.325, 6.394, 22.055], [1.487, 4.643, 23.149], [6.684, 4.554, 15.125], [5.49, 1.133, 21.564], [6.76, 9.796, 19.493], [5.439, 6.382, 23.521], [5.338, 8.36, 19.36], [4.818, 0.714, 17.725], [3.049, 6.69, 17.766], [10.487, 8.079, 19.334], [5.435, 2.89, 23.518], [2.765, 6.752, 15.751], [7.861, 5.781, 16.096], [1.492, 8.145, 23.159], [1.487, 1.143, 23.153], [4.259, 6.476, 19.763], [4.076, 9.89, 22.047], [7.882, 6.388, 23.58], [9.32, 2.895, 22.045], [2.881, 3.092, 13.867], [10.692, 9.902, 23.54], [4.071, 2.89, 22.041], [7.061, 4.527, 18.914], [9.935, 0.949, 17.788], [4.192, 10.064, 19.927], [3.634, 4.279, 15.397], [2.001, 1.735, 18.758], [6.732, 4.639, 23.147], [2.968, 10.554, 18.06], [9.329, 9.895, 22.059], [2.961, 8.142, 21.764], [9.01, 4.513, 19.195], [9.116, 8.307, 17.942], [9.46, 6.359, 19.929], [6.314, 1.132, 15.852], [4.981, 5.401, 14.447], [10.418, 5.825, 15.871], [10.058, 4.355, 13.959], [2.541, 0.937, 16.344], [3.855, 8.106, 13.722], [9.221, 0.881, 10.832], [2.712, 0.693, 14.157], [7.271, 1.531, 18.292], [5.288, 3.256, 15.828], [0.674, 2.413, 16.499], [3.008, 2.057, 10.006], [1.438, 7.065, 13.531], [1.165, 6.851, 18.197], [9.95, 9.769, 14.374], [4.15, 4.992, 17.544], [1.141, 3.617, 12.404], [7.978, 2.877, 14.844], [5.284, 5.751, 12.052]]}, "notes_on_the_results": {"known_limit": "Where our DFT code holds a lanthanide's 4f shell in the core, it uses pslibrary's PAW files with an added f projector. That projector was set by agreement with VASP, so a repeat in VASP isn't wholly independent. "}, "run_times": ["melt and quench of 2 cells with the learned potential PET-MAD, 64 runs (163 atoms): 2,033 to 6,012 s each on 4 vCPUs (AMD EPYC, Intel Xeon).", "r²SCAN relaxation in our DFT code, 127 runs (163 atoms): 137 to 803 s each on 16 vCPUs (AMD EPYC, Intel Xeon).", "HSE06 single point in our DFT code, 4 runs (163 atoms): 498 to 912 s each on 16 vCPUs (AMD EPYC, Intel Xeon)."]}